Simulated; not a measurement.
{"formula": "Co3TiO8", "space_group": "P6_3mc", "property": "magnetic ground state among collinear orders", "method": {"name": "r²SCAN+U (U = 2.3 eV on Co and 1.4 eV on Ti)", "program": "dft", "known_error": "On oxides and halides with a U in our tests, it told rightly whether a magnet has a net moment or is an antiferromagnet in 158 of 184, missed measured ordered moments by 0.3 μB on average, and gave an order to 10 of 11 that really have none. Its competing phases and elements may have used any of our builds. Put on one zero, their energies agreed within 0.13 meV per atom in nine of ten, but about one magnetic run in fifty ended in another state."}, "notes": ["The moments are spins alone, and a site's is that within a sphere whose radius is about 0.4 of its atom's shortest bond.", "A label such as O1 counts that element's sites, in the structure's order.", "In our tests on oxides, the gap in r²SCAN with a U missed measured ones by 0.5 eV on average, and was about as often too wide as too narrow."], "caution": "Some of these results are doubtful; see the notes after them.", "structure": {"cell": {"a": 5.58, "c": 8.843}, "sites": [["Co", "6c", 0.1678, 0.8322, 0], ["Ti", "2b", "1/3", "2/3", 0.2814], ["O", "2a", 0, 0, 0.1084], ["O", "2b", "1/3", "2/3", 0.8891], ["O", "6c", 0.1631, 0.8369, 0.3911], ["O", "6c", 0.4816, 0.5184, 0.1181]], "relaxed_in": "r²SCAN+U (U = 2.3 eV on Co and 1.4 eV on Ti)", "starting_structure": "a calculated one from the Materials Project"}, "values": {"magnetic_order": "antiferromagnetic", "kind_of_order_is_decided_in_this_method": true, "net_moment_μB_per_formula_unit": 0.0, "site_moments_μB": {"Co": [0.96, -0.96], "O1": [0.06, -0.06], "O2": [0.18, -0.18], "O3": [0.05, -0.05, 0.0]}, "list_of_orders": [{"order": "the ground state's order (spins opposed in none of the Co–Co pairs at 2.77 Å, 2/3 at 2.81 Å, 2/3 at 5.46 Å and none at 5.48 Å)", "energy_meV_per_magnetic_atom": -3.5}, {"order": "spins opposed in 2/3 of the Co–Co pairs at 2.77 Å, 2/3 at 2.81 Å, none at 5.46 Å and none at 5.48 Å", "energy_meV_per_magnetic_atom": -1.8}, {"order": "spins opposed in 2/3 of the Co–Co pairs at 2.77 Å, 2/3 at 2.81 Å, 1/3 at 5.46 Å and 1/3 at 5.48 Å", "energy_meV_per_magnetic_atom": -1.6}, {"order": "spins opposed in 2/3 of the Co–Co pairs at 2.77 Å, 2/3 at 2.81 Å, 2/3 at 5.46 Å and none at 5.48 Å", "energy_meV_per_magnetic_atom": -1.5}, {"order": "parallel spins", "energy_meV_per_magnetic_atom": 0}]}, "ground_state": {"method": "r²SCAN+U", "program": "dft", "energy_above_hull_meV_per_atom": 176}, "notes_on_the_results": {"notes": ["By their coarse meshes of k-points, the list's energies can be several meV off.", "Learned potentials relaxed some other structures of this formula and put them higher, and DFT didn't calculate them, so one may still be lower.", "Spins are parallel out to 2.77 Å, and opposed in 2/3 of the Co–Co pairs at 2.81 Å.", "This is the lowest state found from 19 collinear starts. The list's distances and energies, per Co, are from rougher runs with fewer k-points, on the structure relaxed from parallel spins. With the two compared states relaxed and with the full k-points, this state lies 3.7 meV per Co below parallel spins. The list leaves out further states, from −1.5 up.", "The electrons with a U may settle in several states, and this is the lowest that a search found in this cell."]}}